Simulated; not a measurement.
{"formula": "Y(BH4)3", "space_group": "Fm-3c", "property": "point defect", "of": {"defect": "Y vacancy"}, "method": {"name": "r²SCAN supercell at one k-point, searched from several starting structures in PBEsol, corrected for its size, and set against HSE06's band edges", "program": "VASP 6.6.1, with our DFT code for the band edges and the permittivity, and pydefect 0.10.1 for the correction"}, "notes": ["Only the nearest neighbours are listed, so longer bonds may be left out.", "The remaining notes are on the crystal's structure and ground state.", "The gap in r²SCAN is typically 20 to 30% too narrow, by our tests."], "caution": "Some of these results are doubtful; see the notes after them.", "values": {"stable_charges": null, "transition_levels": null, "formation_energy_with_fermi_level_at_valence_band_top_eV": null, "formation_energy_with_fermi_level_in_mid_gap_eV": null}, "structure": {"cell": {"a": 10.993}, "sites": [["Y", "8b", 0, 0, 0], ["B", "24c", 0.25, 0, 0], ["H", "96i", 0, 0.0927, 0.1886]], "relaxed_in": "r²SCAN", "starting_structure": "a calculated one from the Open Quantum Materials Database"}, "ground_state": {"method": "r²SCAN", "program": "our DFT code", "energy_above_hull_meV_per_atom": 0, "magnetic_order": "none"}, "notes_on_the_results": {"notes": ["Charges from +3 to −3 were calculated, in a supercell of 128 atoms whose images lie 11.0 Å apart. There, at one mean-value k-point, away from Γ, VASP relaxed 36 defect structures with PBEsol, and then, with r²SCAN, the best at each charge that the defect held. A relaxation stops, often at its first step in the second functional, once it is predicted to gain under 4 meV more in the first or 8 meV in the second, and that gain is counted. One that runs out of steps may have up to 50 meV left. The size correction (after Kumagai and Oba) uses a static permittivity of 5.0.", "The band edges are HSE06's, by our DFT code, 5.9 eV apart. Aligned by the mean electrostatic potential, HSE06's valence-band top lies 0.54 eV below r²SCAN's, and its conduction-band bottom 0.28 eV above r²SCAN's, whose gap is 5.07 eV with the supercell's settings. Unless it is said below, a deep level stays put while those edges move, so its depth changes by that edge's shift.", "The defect's levels aren't settled, since at a charge of +3 the whole cell rearranged. Started from the same rearrangement, the perfect supercell gains nothing that matters in PBEsol, so the rearrangement is the defect's own, and reaches too far for this cell.", "The study goes on without counting those runs of the defect, so none of the numbers below is settled. That leaves no calculated state at a charge of +3, though one there may be stable. It may lie far lower, so any formation energy below may be far too high, and any charge beyond those that were calculated is a guess. As the Fermi level rises through the gap, the defect's charge goes from +2 to +1, then −1, then −3. (+2/+1) lies 0.28 eV above the valence-band top and 5.61 eV below the conduction-band bottom. (+1/−1) lies 3.98 eV above the valence-band top and 1.91 eV below the conduction-band bottom. It takes more than one electron at once (negative U), and there the charge 0 lies 0.82 eV higher with its electron self-trapped (and its self-interaction taken out). (−1/−3) lies 5.86 eV above the valence-band top and 0.03 eV below the conduction-band bottom. It takes more than one electron at once (negative U), and there the charge −2 lies 1.00 eV higher.", "At a charge of −3, its 12 nearest H (at first 2.31 Å away) move about 0.1 Å outwards, and its 6 nearest B (at first 2.75 Å away) move about 0.1 Å outwards. At a charge of −1, one H atom nearby moves 2.6 Å, and then has 1 H at 0.87 Å, while one other H atom moves 1.7 Å. At a charge of +1, one H atom nearby moves 3.0 Å, and then has 1 B at 1.20 Å, while 3 other H atoms move 1.7 to 2.8 Å, and 4 atoms have between them formed 2 H–H bonds of 0.86 Å. At a charge of +2, with one unpaired electron and 70% of the atoms' spin on two B and one H, one H atom nearby moves 2.9 Å, and then has 1 H at 0.82 Å, while 2 other H atoms move 2.2 to 2.6 Å, and 4 atoms have between them formed 2 H–H bonds of 0.81 Å.", "Formation energy, not settled: 4.66 eV with the Fermi level in mid-gap (1.43 eV at the valence-band top and 3.71 eV at the conduction-band bottom), with a chemical potential, counted from the element at 0 K, of −2.28 eV for Y, in equilibrium with solid YH₃ from the Materials Project and solid YB₄ from the Materials Project. By these energies the crystal can't form from H₂ at 1000 K and 1 bar (−0.71 eV for H), so the growth that needs the least of that gas is taken, whether or not it is the best.", "At a charge of +2 the defect can capture an electron from the conduction-band bottom, which frees 5.61 eV. Its luminescence isn't settled, since its levels aren't, so these numbers are only for information. The atoms then rearrange, by 13.7 amu^½ Å in mass-weighted distance, and give 3.00 eV to phonons, so the emission peaks at 2.61 eV. Of that relaxation, 0.32 eV is the correction for the cell's size, mostly for the ions' polarisation beyond it. The motion and its forces are only those within the cell. An atom moves by 1.5 Å or more, so that distance is too long if a like site lies nearer. By the forces that set off that motion, the phonons' mean energy is 131 meV, and so the Huang–Rhys factor is 23. That makes the band 1.47 eV wide at half its height in the cold, and 1.48 eV at 300 K. The two states' parabolas cross 0.57 eV up, which is the classical barrier to capture without light. Any error in HSE06's gap passes into these energies.", "At a charge of +3, +1 and 0 at least one starting structure didn't settle, or rearranged the whole cell, and is left out. At a charge of −1 or above, the vacancy's holes can bond the anions around it in many ways. So further starting structures brought those anions together, or moved one towards the empty site. The most promising new structures, if any, were also relaxed in r²SCAN, and count where it finds them clearly lower. A still lower one isn't ruled out. That near the valence-band top, and at so high a charge, (+2/+1) may not lie in the gap at all, given the error of the correction for the cell's size. That near the conduction-band bottom, and at so high a charge, (−1/−3) may not lie in the gap at all, given the error of the correction for the cell's size.", "These further numbers aren't settled. A state at a charge of +3 isn't counted, since the whole cell rearranged. If it is counted, then by r²SCAN's own states, at +3, +2, +1, 0, −1, −2 and −3, without the trapped one, (+3/+1) lies 1.28 eV above the valence-band top."], "on_the_method": {"known_error": "This sort of defect wasn't checked systematically, but donors' levels deeper than 0.1 eV were 0.4 eV from measured ones on average, and anion vacancies' 0.6 eV; formation energies were 0.5 eV off for Schottky and Frenkel pairs, nearly all in halides, and a like calculation of neutral oxygen vacancies was 0.8 eV off."}}, "run_times": {"this_property": ["Our DFT code, r²SCAN single point (32 atoms, 3×3×3 k-mesh): 4 s on 4 vCPUs (AMD EPYC).", "Our DFT code, HSE06 single point (32 atoms, 16 k-points): 14 s on 16 vCPUs (Intel Xeon).", "Our DFT code, r²SCAN single point with band energies (32 atoms, 4×4×4 k-mesh, bands at 4 k-points): 4 s on 4 vCPUs (AMD EPYC).", "Our DFT code, r²SCAN DFPT Γ-point phonons, permittivity and Born charges with their ground state (32 atoms, 3×3×3 k-mesh, further k-points of its own for the field's response): 15 s on 16 vCPUs (AMD EPYC).", "pydefect, finite-size charge corrections, 59 runs: 2 to 8 s each on 4 vCPUs, summing to 2.6 min.", "Its runs, timed or not, include those on the perfect crystal, and any on an element, but not those behind its hull of competing phases."]}}